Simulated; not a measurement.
{"formula": "Ga2Si2O7", "space_group": "P2_1/c", "property": "relaxed structure and formation energy", "method": {"name": "r²SCAN", "program": "dft", "known_error": "On oxides and halides in our tests, it missed measured formation enthalpies by 0.07 eV per atom and volumes by 1% on average. Its competing phases and elements may have used any of our builds. Put on one zero, their energies agreed within 0.13 meV per atom in nine of ten, but about one magnetic run in fifty ended in another state."}, "notes": ["A learned potential took the relaxation's first steps, and DFT finished it. No distortion of lower symmetry was looked for, except any that an order of spins or orbitals brings, so the crystal may be unstable against one.", "The hull is built from a list of measured and predicted phases of these elements, in the same method. Most of those were relaxed by a learned potential and then loosely by DFT, which in a few left the potential's cell as it was.", "A label such as O1 counts that element's sites, in the structure's order.", "The formation energy is relative to α-Ga, diamond Si and O₂ molecules.", "The gap in r²SCAN is typically 20 to 30% too narrow, by our tests."], "caution": "Some of these results are doubtful; see the notes after them.", "structure": {"cell": {"a": 4.74, "b": 9.414, "c": 5.525, "beta": 102.31}, "sites": [["Ga", "4e", 0.3486, 0.1823, 0.6462], ["Si", "4e", 0.152, 0.6014, 0.3321], ["O", "2a", 0, 0, 0], ["O", "4e", 0.1029, 0.2091, 0.3102], ["O", "4e", 0.2991, 0.5085, 0.1506], ["O", "4e", 0.4044, 0.7018, 0.502]], "relaxed_in": "r²SCAN", "before_relaxation": {"source": "a calculated one from the Alexandria database", "space_group": "P2_1/c", "cell": {"a": 4.786, "b": 9.516, "c": 5.639, "beta": 102.4}, "sites": [["Ga", "4e", 0.3465, 0.1835, 0.6478], ["Si", "4e", 0.1521, 0.6002, 0.3325], ["O", "2a", 0, 0, 0], ["O", "4e", 0.1027, 0.2076, 0.3106], ["O", "4e", 0.2991, 0.507, 0.1538], ["O", "4e", 0.4042, 0.7021, 0.4986]]}}, "values": {"formation_energy_eV_per_atom": -2.564, "energy_above_hull_meV_per_atom": 32, "cohesive_energy_eV_per_atom": 5.74, "band_gap_eV": 4.62, "gap_is_direct": false, "least_direct_gap_eV": 4.66, "density_g_per_cm3": 4.24, "volume_Å3_per_atom": 10.95, "magnetic_order": "none", "dimensions_of_bonding": 3, "is_polar": false, "nearest_neighbours_Å": {"Si–O": 1.6, "Ga–O": 1.81}, "neighbours": {"Ga": "5 O at 1.81 to 2.05 Å [GaO₅ trigonal bipyramid]", "Si": "4 O at 1.60 to 1.65 Å [SiO₄ tetrahedron, angles 106 to 114°]", "O1": "2 Si at 1.61 Å (180° apart)", "O2": "1 Si at 1.64 Å and 2 Ga at 1.92 and 1.99 Å", "O3": "1 Si at 1.60 Å and 1 Ga at 1.81 Å (Si–O–Ga 129°)", "O4": "1 Si at 1.65 Å and 2 Ga at 1.91 and 2.05 Å"}, "shortest_distances_of_other_pairs_Å": {"Ga–Ga": 3.04, "Ga–Si": 3.08, "Si–Si": 3.21}, "lowest_mixture_of_other_formulas": [{"formula": "SiO2", "space_group": "P3_221", "share_of_atoms": 0.545, "formation_energy_eV_per_atom": -3.021, "structure_is_from": "the Materials Project"}, {"formula": "Ga2O3", "space_group": "C2/m", "share_of_atoms": 0.455, "formation_energy_eV_per_atom": -2.087, "structure_is_from": "the Materials Project"}], "energy_above_that_mixture_meV_per_atom": 32}, "notes_on_the_results": {"notes": ["Through its 5 O, Ga shares edges with 2 Ga, and corners with 5 Si. Through its 4 O, Si shares corners with 5 Ga and 1 Si (Si–O–Si 180°).", "Learned potentials relaxed some other structures of this formula and put them higher, and DFT didn't calculate them, so one may still be lower. The nearest is in space group C2/m, and is estimated to lie about 20 meV per atom higher.", "The relaxed crystal is itself among the listed phases, one from Alexandria.", "No moments survive from a start with parallel spins.", "The band gap is indirect, from a point near k = (0.44, 0.39, 0.24) to Γ. The least direct gap lies at Γ. Here k is in the reciprocal axes of the conventional cell."]}, "run_times": {"relaxation_and_ground_state": ["The learned potential PET-MAD, first guess at the structure, which DFT may not use (22 atoms): 18 s on 4 vCPUs (AMD EPYC).", "r²SCAN single point, 2 runs (22 atoms): 14 s (40 k-points, spin-polarised) and 22 s (168 k-points) on 4 vCPUs (Intel Xeon 6975P-C).", "r²SCAN relaxation (22 atoms, 40 k-points, 5 steps): 16 s on 4 vCPUs (Intel Xeon 6975P-C).", "r²SCAN single point with band energies, 3 runs (22 atoms, 40 k-points): from 12 s (bands at 15 k-points) to 41 s (bands at 111 k-points) on 4 vCPUs (Intel Xeon), summing to 70 s.", "Together these used 9.3 vCPU-minutes."]}}